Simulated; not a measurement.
{"formula": "YPdAs", "space_group": "P6_3/mmc", "property": "orbital make-up of the electronic states", "method": {"name": "r²SCAN, with Löwdin's projections of the states", "program": "our DFT code", "known_error": "In our tests on 61 crystals, our DFT code and VASP agreed within 0.05 eV on a centre and 1 point on a share nine times in ten, but another choice of orbitals often changes a share by 10 to 60% of itself, and typically moves a centre by 0.1 eV, or by 0.3 for an early metal's d and 0.7 for a metal's p."}, "notes": ["Our DFT code projects the states on free atoms' orbitals, made orthogonal by Löwdin's method, and our own script averages over energy, so counts and shares are approximate.", "A shell's centre is the mean energy of the middle 80% of its filled states, over all its element's atoms, and its marks are the means around their 10% and 90% points. Its count includes its share of the bonds, so a formally empty shell has one too.", "Energies are from the Fermi level, and states are counted down to −12 eV, or −17 for Y 4d, As 4s and As 4p. A shell may have gaps between its marks, so its centre is a mean and needn't be a level. Weight in a distant band can pull a mark far out, and the centre too.", "Densities of states are of both spins, and are converged to about 5%, except beside narrow peaks and in dips. Those at the Fermi level are averaged over about 0.1 eV, so beside a steep edge they take in its tail.", "The rest of the states lies in shells that aren't named, such as most elements' outer s, or in no orbital, as between the atoms. Most metals' empty p shells aren't projected on, so their neighbours' counts and shares take in part of that weight.", "The d shell of Y is wide enough to take in part of the neighbours' states, so its weight in the filled states and at the Fermi level can be too high."], "caution": "The crystal's structure or ground state is in some doubt; see the notes after the results.", "structure": {"cell": {"a": 4.295, "c": 7.531}, "sites": [["Y", "2a", 0, 0, 0], ["Pd", "2c", "1/3", "2/3", 0.25], ["As", "2d", "1/3", "2/3", 0.75]], "relaxed_in": "r²SCAN", "starting_structure": "a calculated one from the Alexandria database"}, "values": {"filled_shells": {"Y 4d": {"electrons_per_atom": 1.9, "centre_eV": -3.38, "lower_mark_eV": null, "upper_mark_eV": -1.1}, "Pd 4d": {"electrons_per_atom": 9.2, "centre_eV": -3.89, "lower_mark_eV": -5.5, "upper_mark_eV": -2.1}, "As 4s": {"electrons_per_atom": 1.5, "centre_eV": -12.1, "lower_mark_eV": -12.5, "upper_mark_eV": -8.5}, "As 4p": {"electrons_per_atom": 3.9, "centre_eV": -3.93, "lower_mark_eV": -6.0, "upper_mark_eV": -1.4}}, "states_at_the_fermi_level_per_eV_per_atom": 0.26, "mean_states_per_eV_per_atom_in_ranges_from_the_fermi_level": {"−1.5 to 0 eV": 0.31, "−0.3 to 0 eV": 0.1, "0 to 0.3 eV": 0.61, "0 to 1.5 eV": 0.44}, "shares_at_the_fermi_level_percent": {"Y 4d": 68, "As 4p": 9, "Pd 4d": 7, "As 4s": 1, "the rest": 15}, "states_at_the_fermi_level_per_eV_per_atom_of_its_element": {"Y 4d": 0.52, "Pd 4d": 0.056, "As 4s": 0.008, "As 4p": 0.069}}, "ground_state": {"method": "r²SCAN", "program": "our DFT code", "energy_above_hull_meV_per_atom": 21, "magnetic_order": "none"}, "notes_on_the_results": {"notes": ["Part of Y 4d lies far down, among the s bands, which pull its lower mark down to −8.7 eV, so that isn't given as a value.", "Within 1.5 eV of the Fermi level the density of states, per eV and atom and averaged over about 0.1 eV, is highest (0.98) at the lower end of that range. Within 1.5 eV of the Fermi level it is lowest (0.069) at −0.25 eV.", "The remaining notes are on the crystal's structure and ground state.", "Another structure of this formula, one built by analogy with a form of TbPdAs, in space group Pnma, lies 21 meV per atom below the crystal."]}, "run_times": {"this_property": ["Our DFT code, r²SCAN single point with density of states (6 atoms, 500 k-points, 2,916-point k-mesh for the density of states): 52 s on 4 vCPUs (Intel Xeon)."]}}